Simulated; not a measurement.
{"formula": "Co5ZnGe3", "space_group": "P6_3/mcm", "property": "relaxed structure and formation energy", "method": {"name": "r²SCAN", "program": "dft", "known_error": "On magnetic metals in our tests, it missed measured formation enthalpies by 0.08 eV per atom and volumes by 2% on average. Its competing phases and elements may have used any of our builds. Put on one zero, their energies agreed within 0.13 meV per atom in nine of ten, but about one magnetic run in fifty ended in another state."}, "notes": ["A learned potential took the relaxation's first steps, and DFT finished it. No distortion of lower symmetry was looked for, except any that an order of spins or orbitals brings, so the crystal may be unstable against one.", "The hull is built from a list of measured and predicted phases of these elements, in the same method. Most of those were relaxed by a learned potential and then loosely by DFT, which in a few left the potential's cell as it was.", "In our tests the cohesive energies of 22 transition metals missed by 0.4 eV per atom on average, and a compound carries its elements' errors in proportion.", "The states at the Fermi level are averaged over about 0.1 eV.", "A label such as Co1 counts that element's sites, in the structure's order.", "The formation energy is relative to ferromagnetic fcc Co (lower in r²SCAN than its usual form), hcp Zn and diamond Ge.", "Our list of phases has no other structure of this formula, so none was compared.", "r²SCAN puts the magnetic metals Cr, Fe and Co too low in energy beside many of their compounds, so one that has been made can seem unstable, most of all where that element is among its competing phases. In our tests, the formation energies of CoSb, Co₂P, Zr₂Co, HfCo₂, FeGe, FeSi and Cr₃Si lay about 0.1 to 0.2 eV per atom above measured ones, but those of Pt's alloys with Cr or Fe (CrPt₃, FePt, FePt₃ and Fe₃Pt) lay about as far below.", "r²SCAN can give a metal moments that are too large, or that the real one lacks, and can choose the wrong order."], "values": {"formation_energy_eV_per_atom": 0.02, "energy_above_hull_meV_per_atom": 103, "cohesive_energy_eV_per_atom": 4.06, "band_gap_eV": 0.0, "states_at_fermi_level_per_eV_per_atom": 0.44, "unenhanced_sommerfeld_coefficient_mJ_per_K2_per_mol_of_atoms": 1.03, "density_g_per_cm3": 9.05, "volume_Å3_per_atom": 11.78, "magnetic_order": "ferromagnetic", "kind_of_order_is_decided_in_this_method": true, "net_moment_μB_per_formula_unit": 4.53, "dimensions_of_bonding": 3, "is_polar": false, "nearest_neighbours_Å": {"Co–Ge": 2.33, "Co–Zn": 2.44, "Co–Co": 2.46}, "neighbours": {"Co1": "8 Co (2 at 2.46 and 6 at 2.77 Å) and 6 Ge at 2.55 Å", "Co2": "5 Ge (1 at 2.33, 2 at 2.41 and 2 at 2.51 Å), 2 Zn at 2.44 Å and 4 Co at 2.77 Å", "Zn": "6 Co at 2.44 Å, 2 Zn at 2.46 Å and 6 Ge at 2.90 Å", "Ge": "9 Co at 2.33 to 2.55 Å and 2 Zn at 2.90 Å"}, "shortest_distances_of_other_pairs_Å": {"Ge–Ge": 3.05}, "lowest_mixture_of_other_formulas": [{"formula": "CoGe", "space_group": "Pnma", "share_of_atoms": 0.667, "formation_energy_eV_per_atom": -0.104, "structure_is_by_analogy": true}, {"formula": "Co2Zn3", "space_group": "P4_132", "share_of_atoms": 0.185, "formation_energy_eV_per_atom": -0.069, "structure_is_from": "our own calculations"}, {"formula": "Co", "share_of_atoms": 0.148}], "energy_above_that_mixture_meV_per_atom": 103}, "structure": {"cell": {"a": 7.054, "c": 4.922}, "sites": [["Co", "4d", "1/3", "2/3", 0], ["Co", "6g", 0.2985, 0, 0.25], ["Zn", "2b", 0, 0, 0], ["Ge", "6g", 0.6283, 0, 0.25]], "relaxed_in": "r²SCAN", "before_relaxation": {"source": "a calculated one from the Alexandria database", "space_group": "P6_3/mcm", "cell": {"a": 7.044, "c": 5.047}, "sites": [["Co", "4d", "1/3", "2/3", 0], ["Co", "6g", 0.3023, 0, 0.25], ["Zn", "2b", 0, 0, 0], ["Ge", "6g", 0.6308, 0, 0.25]]}}, "run_times": {"relaxation_and_ground_state": ["The learned potential PET-OMat, first guess at the structure, which DFT may not use (18 atoms): 10 s on 4 vCPUs (AMD EPYC).", "r²SCAN single point, 2 runs (18 atoms): 25 s (288 k-points, light settings) and 27 s (80 k-points, spin-polarised) on 4 vCPUs (Intel Xeon).", "r²SCAN single point, 13 runs (spin-polarised): from 12 s (18 atoms, 288 k-points, light settings) to 3.9 min (36 atoms, 144 k-points, light settings) on 16 vCPUs, summing to 14 min.", "r²SCAN relaxation, 4 runs (18 atoms, spin-polarised): from 36 s to 59 s (both of those: 216 k-points, 6 steps) on 16 vCPUs (Intel Xeon), summing to 3.2 min.", "r²SCAN single point with band energies (18 atoms, 490 k-points, bands at 120 k-points, spin-polarised): 45 s on 16 vCPUs (Intel Xeon).", "Together these used 4.8 vCPU-hours."]}}